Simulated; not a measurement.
{"formula": "MgIrCuZn", "space_group": "F-43m", "property": "orbital make-up of the electronic states", "method": {"name": "r²SCAN, with Löwdin's projections of the states", "program": "our DFT code", "known_error": "In our tests on 61 crystals, our DFT code and VASP agreed within 0.05 eV on a centre and 1 point on a share nine times in ten, but another choice of orbitals often changes a share by 10 to 60% of itself, and typically moves a centre by 0.1 eV, or by 0.3 for an early metal's d and 0.7 for a metal's p."}, "notes": ["Our DFT code projects the states on free atoms' orbitals, made orthogonal by Löwdin's method, and our own script averages over energy, so counts and shares are approximate.", "A shell's centre is the mean energy of the middle 80% of its filled states, over all its element's atoms, and its marks are the means around their 10% and 90% points. Its count includes its share of the bonds, so a formally empty shell has one too.", "In our tests against measurement (in arXiv:1505.05245 and arXiv:2007.11150), r²SCAN put the d states of Zn and Cd 1.6 to 3.2 eV too high.", "Energies are from the Fermi level, and states are counted down to −12 eV, or −17 for Zn 3d. A shell may have gaps between its marks, so its centre is a mean and needn't be a level. Weight in a distant band can pull a mark far out, and the centre too.", "Densities of states are of both spins, and are converged to about 5%, except beside narrow peaks and in dips. Those at the Fermi level are averaged over about 0.1 eV, so beside a steep edge they take in its tail.", "These states are calculated without spin–orbit coupling, which would split Ir 5d."], "caution": "Some of these results are doubtful; see the notes after them.", "structure": {"cell": {"a": 6.05}, "sites": [["Mg", "4a", 0, 0, 0], ["Ir", "4c", 0.25, 0.25, 0.25], ["Cu", "4d", 0.75, 0.75, 0.75], ["Zn", "4b", 0.5, 0.5, 0.5]], "relaxed_in": "r²SCAN", "starting_structure": "a calculated one from the Open Quantum Materials Database"}, "values": {"filled_shells": {"Ir 5d": {"electrons_per_atom": 8.7, "centre_eV": -2.39, "lower_mark_eV": -4.7, "upper_mark_eV": -1.1}, "Cu 3d": {"electrons_per_atom": 9.8, "centre_eV": -3.16, "lower_mark_eV": -4.1, "upper_mark_eV": -2.1}, "Zn 3d": {"electrons_per_atom": 10.0, "centre_eV": -7.24, "lower_mark_eV": -7.4, "upper_mark_eV": -6.7}}, "states_at_the_fermi_level_per_eV_per_atom": 0.32, "mean_states_per_eV_per_atom_in_ranges_from_the_fermi_level": {"−1.5 to 0 eV": 0.49, "−0.3 to 0 eV": 0.31, "0 to 0.3 eV": 0.29, "0 to 1.5 eV": 0.3}, "shares_at_the_fermi_level_percent": {"Ir 5d": 35, "Cu 3d": 9, "Zn 3d": 1, "the rest": 55}, "states_at_the_fermi_level_per_eV_per_atom_of_its_element": {"Ir 5d": 0.45, "Cu 3d": 0.11, "Zn 3d": 0.013}}, "ground_state": {"method": "r²SCAN", "program": "our DFT code", "energy_above_hull_meV_per_atom": 69, "magnetic_order": "none"}, "notes_on_the_results": {"notes": ["Within 1.5 eV of the Fermi level the density of states, per eV and atom and averaged over about 0.1 eV, is highest (1.26) at the lower end of that range. Within 1.5 eV of the Fermi level it is lowest (0.26) at −0.75 eV.", "The rest of the states lies in shells that aren't named, such as most elements' outer s, or in no orbital, as between the atoms. At the Fermi level it is so large that the named shells are a poor description. Most metals' empty p shells aren't projected on, so their neighbours' counts and shares take in part of that weight."]}, "run_times": {"this_property": ["Our DFT code, r²SCAN single point with density of states (4 atoms, 10×10×10 k-mesh, 19×19×19 k-mesh for the density of states): 16 s on 4 vCPUs (AMD EPYC)."]}}